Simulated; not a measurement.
{"step": "O–H → H on another O, sought towards the channel's middle, in a cell of charge +1", "site": "one of the stack's own O atoms", "place": "1.7 Å into the amorphous Al₂O₃ from interface 1, ZnO(11-20) under amorphous Al₂O₃", "stack": "amorphous Al₂O₃ on ZnO(11-20)", "series": ["a proton's hop in amorphous Al₂O₃, towards the channel's middle, in a stack of amorphous Al₂O₃ on ZnO(11-20), by its depth at interface 1, ZnO(11-20) under amorphous Al₂O₃"], "model": "The clean cell has 253 atoms and is 11.2 × 10.4 Å in the plane. It repeats 13 Å of ZnO and 12 Å of amorphous Al₂O₃, with no vacuum. The periodic stack has 13 Å of ZnO(11-20), at its own lattice, and 12 Å of amorphous Al₂O₃, with two abrupt interfaces and no hydrogen. The glass was melted and quenched between the crystal's faces, with springs to keep the crystal whole, on the learned potential NEP89, and then annealed on the learned potential PET-MAD, while a restraint kept the layers from polarising along the normal. This one was chosen from 8 that r²SCAN relaxed, by their energies, gaps, built-in fields and odd coordinations. r²SCAN aged it by keeping whichever of 210 local disturbances lowered it without ordering the glass further, and relaxed its atoms and its period. One that lowered it by 0.3 eV, at rough settings, wasn't kept. It is one model of many possible local structures. The disorder of so small a cell leaves a built-in field of about 0.7 V/nm in the film, in HSE06, which shifts its levels with depth.", "method": "Plane-wave PAW DFT in our DFT code, with waves that fade out about a cutoff of 510 eV and end at 561, the one k-point (¼, ¼, ¼) and 0.01 eV of Gaussian smearing. A model of springs sketched routes for this step, with its possible partners and the sides from which they meet. A learned potential followed those, and proposed 2 routes. The meta-GGA r²SCAN took a single point at each one's top, and relaxed the ends of each, with all atoms free in a fixed lattice. It ran a climbing-image nudged elastic band of five inner images on 1 of them. That path dipped under an end, so it was run again from the dip. The screened hybrid HSE06 then relaxed that route's ends and band again. The values in the double range-separated hybrid HISS are single points on HSE06's structures. A charge's periodic images are removed by this study's own solution of Komsa and Pasquarello's model for layered dielectrics. A band edge is the bulk's in the same functional, lined up by the potential in its layer. Every functional's start, top and end were solved with a search for lower electronic states. This is one step at one site of one model, and another mechanism can be lower. The energies have no vibrations, tunnelling or temperature.", "known_errors": "Against 10 measured activation energies of H₂'s reaction with dangling bonds and of the H's loss, with zero-point terms, HSE06 was 0.35 eV off on average (16% of their size). That missed our marks, but beat predicting no change between like cases. The others' mean misses were: HISS 0.36 eV (17%), r²SCAN 0.39 eV (18%). At the Si and Ge of a channel, its barriers counted from H₂ in the gas were on average 0.33 eV too low (21%), and its energies to free an H atom 0.48 eV too high (18%). Some of the measured barriers count from H₂ dissolved in the oxide, which could move that first error by 0.1 eV (6%) either way. Those are all in Si, SiGe, SiC or SiO₂, and no other material's, passivant's or step's energy was checked. In 162 cases drawn at random, a wider search from another seed found a top over 0.1 eV lower in r²SCAN for 11, by up to 1.05 eV (65% of its barrier). In 124 cases, VASP's r²SCAN barrier on the same structures differed by 0.01 eV on average (0.9%).", "conventions": "The reaction energy is the end's less the start's. Each is this route's own local minimum, with the reactants or the products side by side, and their lowest form can lie well under it. Atoms keep their numbers in the clean stack, but for added ones and the site's own H, which follow those, and z runs across the layers. Each near atom is given in one periodic image, so a bond may cross the cell's edge. An IAO charge is an atom's charge in our DFT code's intrinsic atomic orbitals. This thin cell's gap is wider than the bulk's, so it can hold a carrier on atoms that it would leave in a thick layer.", "bonds_in_HSE06": {"broken": ["O184–H254"], "formed": ["Al135–O184", "O229–H254"]}, "barrier_eV": {"HSE06": 0.21, "HISS": 0.26, "r²SCAN": 0.2}, "reverse_barrier_eV": {"HSE06": 0.09, "HISS": 0.12, "r²SCAN": 0.09}, "reaction_energy_eV": {"HSE06": 0.11, "HISS": 0.14, "r²SCAN": 0.1}, "agreement_of_the_functionals": {"spread_of_the_barrier": "0.06 eV, or 29% of HSE06's barrier", "all_give_the_reaction_energy_one_sign": true}, "paths": {"HSE06": {"distance_along_it_angstrom": [0.0, 0.25, 0.53, 0.71, 0.92, 1.07, 1.27], "uncorrected_energy_eV": [0.0, 0.05, 0.2, 0.16, 0.13, 0.11, 0.11], "lengths_angstrom": {"Al135–O184": [2.59, 2.61, 2.57, 2.52, 2.42, 2.32, 2.21], "O184–H254": [0.99, 1.03, 1.27, 1.46, 1.62, 1.72, 1.82], "O229–H254": [1.67, 1.49, 1.17, 1.05, 1.01, 0.99, 0.98]}}, "r²SCAN": {"distance_along_it_angstrom": [0.0, 0.25, 0.54, 0.73, 0.94, 1.16, 1.37], "uncorrected_energy_eV": [0.0, 0.05, 0.2, 0.16, 0.12, 0.1, 0.1], "lengths_angstrom": {"Al135–O184": [2.58, 2.58, 2.54, 2.48, 2.37, 2.24, 2.16], "O184–H254": [1.0, 1.04, 1.28, 1.48, 1.66, 1.8, 1.94], "O229–H254": [1.67, 1.5, 1.17, 1.05, 1.01, 0.99, 0.98]}}}, "hydrogen's_vibrations_in_r²SCAN": {"moving_atoms_with_all_others_held": ["H254"], "harmonic_modes_per_cm": {"start": [999, 1145, 2939], "top": ["593i", 1345, 1528], "end": [598, 1026, 3366]}, "zero_point_energy_to_add_eV": {"barrier": {"H": -0.137, "D": -0.097}, "reverse_barrier": {"H": -0.131, "D": -0.093}, "reaction_energy": {"H": -0.006, "D": -0.004}}}, "electrons_in_HSE06": {"gap of ZnO, eV": 2.52, "start": {"iao_charges": {"H254": 0.37, "O184": -0.77, "O229": -1.16}}, "top": {"iao_charges": {"H254": 0.35, "O184": -0.85, "O229": -1.05}}, "end": {"iao_charges": {"H254": 0.37, "O184": -0.9, "O229": -0.96}}}, "ends_in_HSE06": {"start": [{"atom": "H254", "bonds_angstrom": {"O184": 0.994}}, {"atom": "O184", "bonds_angstrom": {"H254": 0.994, "Al136": 1.783, "Al175": 1.904}, "bond_angles_degrees": [106.2, 116.9, 118.4]}, {"atom": "O229", "bonds_angstrom": {"Al157": 1.79, "Zn58": 1.986, "Zn50": 2.058}, "bond_angles_degrees": [103.3, 106.5, 132.1]}], "end": [{"atom": "H254", "bonds_angstrom": {"O229": 0.984}}, {"atom": "O184", "bonds_angstrom": {"Al136": 1.748, "Al175": 1.857, "Al135": 2.214}, "bond_angles_degrees": [108.6, 113.1, 113.3]}, {"atom": "O229", "bonds_angstrom": {"H254": 0.984, "Al157": 1.865, "Zn58": 2.129, "Zn50": 2.222}, "bond_angles_degrees": [91.3, 99.3, 103.5, 107.5, 126.2, 131.3]}]}, "near_atoms_in_HSE06_angstrom": {"start": {"H254": [-0.08, -0.28, 0.27], "O229": [0.32, 0.92, -0.81], "O184": [-0.41, -0.59, 1.15], "Al157": [1.47, 1.53, 0.42], "Al136": [-0.82, 0.88, 2.07], "Zn58": [-1.62, 1.27, -1.11], "Zn64": [0.34, -2.41, -0.98], "Al175": [0.58, -1.93, 2.07], "O240": [1.63, -2.22, 0.45], "O232": [0.6, 1.93, 1.99], "O188": [-2.87, 0.12, 0.02], "O227": [-1.64, -2.13, -1.07], "O187": [2.89, 0.49, 0.26], "Al135": [-2.65, -1.6, 0.34], "Zn50": [1.16, 1.33, -2.64], "O180": [2.03, -0.74, 2.53], "O128": [1.79, 3.19, 0.05], "O218": [-0.15, -3.52, 1.24], "O198": [-1.73, 0.37, 3.45], "O195": [-2.46, -2.57, 1.79], "O244": [-0.46, -1.85, 3.55]}, "top, those over 0.1 Å from the start": {"H254": [0.0, 0.0, 0.0]}, "end, those over 0.1 Å from the start": {"H254": [0.11, 0.04, -0.45], "O184": [-0.53, -0.69, 1.09], "Al136": [-0.85, 0.77, 1.98], "Zn58": [-1.75, 1.34, -1.12], "Al135": [-2.46, -1.54, 0.4], "Zn50": [1.24, 1.37, -2.78]}}, "run_times": ["r²SCAN relaxation in our DFT code (253 atoms): 73 s on 16 vCPUs (AMD EPYC).", "r²SCAN single point with a search for lower states in our DFT code, 4 runs (253 to 254 atoms): 106 to 501 s each on 16 vCPUs (AMD EPYC, AMD EPYC 9755, Intel Xeon).", "sketches of the reaction's routes from a model of springs: 4 s on 2 vCPUs (AMD EPYC).", "searches for saddles and their ends with a learned potential, and not DFT (254 atoms): 13 s on one shared H100.", "r²SCAN single point in our DFT code, 2 runs (254 atoms): 39 to 59 s each on 16 vCPUs (AMD EPYC, Intel Xeon 6975P-C).", "r²SCAN relaxation of a reaction's end in our DFT code, 6 runs (254 atoms): 70 to 287 s each on 16 vCPUs (AMD EPYC, AMD EPYC 9755, Intel Xeon, Intel Xeon 6975P-C).", "r²SCAN elastic band in our DFT code, 2 runs (254 atoms): 581 to 1,150 s each on 16 vCPUs (AMD EPYC 9755, Intel Xeon).", "HSE06 relaxation in our DFT code (253 atoms): 286 s on 16 vCPUs (AMD EPYC).", "HSE06 single point with a search for lower states in our DFT code (253 atoms): 45 s on one H200.", "HSE06 relaxation of a reaction's end in our DFT code, 2 runs (254 atoms): 396 to 484 s each on 16 vCPUs (Intel Xeon, Intel Xeon 6975P-C).", "HSE06 elastic band in our DFT code (254 atoms): 2,455 s on 32 vCPUs (AMD EPYC).", "HSE06 single point with a search for lower states in our DFT code, 3 runs (254 atoms): 1,291 to 1,341 s each on 32 vCPUs (AMD EPYC 9755).", "HISS single point with a search for lower states in our DFT code, 3 runs (254 atoms): 1,218 to 1,509 s each on 32 vCPUs (AMD EPYC 9755).", "HISS single point with a search for lower states in our DFT code (253 atoms): 56 s on one H200.", "r²SCAN displacements of hydrogen in our DFT code, 3 runs (254 atoms): 145 to 241 s each on 16 vCPUs (AMD EPYC 9R45, Intel Xeon, Intel Xeon 6975P-C)."]}